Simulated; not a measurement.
{"formula": "Co10AlB3", "space_group": "Fm-3m", "property": "relaxed structure and formation energy", "method": {"name": "r²SCAN", "program": "dft", "known_error": "On magnetic metals in our tests, it missed measured formation enthalpies by 0.08 eV per atom and volumes by 2% on average. Its competing phases and elements may have used any of our builds. Put on one zero, their energies agreed within 0.13 meV per atom in nine of ten, but about one magnetic run in fifty ended in another state."}, "notes": ["A learned potential took the relaxation's first steps, and DFT finished it. No distortion of lower symmetry was looked for, except any that an order of spins or orbitals brings, so the crystal may be unstable against one.", "The hull is built from a list of measured and predicted phases of these elements, in the same method. Most of those were relaxed by a learned potential and then loosely by DFT, which in a few left the potential's cell as it was.", "In our tests the cohesive energies of 22 transition metals missed by 0.4 eV per atom on average, and a compound carries its elements' errors in proportion.", "The states at the Fermi level are averaged over about 0.1 eV.", "A label such as Co1 counts that element's sites, in the structure's order.", "Our list of phases has no other structure of this formula, so none was compared.", "r²SCAN puts the magnetic metals Cr, Fe and Co too low in energy beside many of their compounds, so one that has been made can seem unstable, most of all where that element is among its competing phases. In our tests, the formation energies of CoSb, Co₂P, Zr₂Co, HfCo₂, FeGe, FeSi and Cr₃Si lay about 0.1 to 0.2 eV per atom above measured ones, but those of Pt's alloys with Cr or Fe (CrPt₃, FePt, FePt₃ and Fe₃Pt) lay about as far below.", "r²SCAN can give a metal moments that are too large, or that the real one lacks, and can choose the wrong order."], "values": {"formation_energy_eV_per_atom": -0.135, "energy_above_hull_meV_per_atom": 65, "cohesive_energy_eV_per_atom": 5.09, "band_gap_eV": 0.0, "states_at_fermi_level_per_eV_per_atom": 0.92, "unenhanced_sommerfeld_coefficient_mJ_per_K2_per_mol_of_atoms": 2.18, "density_g_per_cm3": 7.79, "volume_Å3_per_atom": 9.88, "magnetic_order": "ferromagnetic", "kind_of_order_is_decided_in_this_method": true, "net_moment_μB_per_formula_unit": 12.61, "dimensions_of_bonding": 3, "is_polar": false, "nearest_neighbours_Å": {"Co–B": 2.02, "Co–Al": 2.36}, "neighbours": {"Co1": "3 B at 2.02 Å, 1 Al at 2.36 Å and 9 Co (3 at 2.45 and 6 at 2.58 Å)", "Co2": "2 B at 2.09 Å (157° apart), 9 Co (1 at 2.40, 4 at 2.46 and 4 at 2.58 Å) and 2 Al at 2.85 Å", "Al": "16 Co (4 at 2.36 and 12 at 2.85 Å)", "B": "8 Co (4 at 2.02 and 4 at 2.09 Å) [BCo₈ square antiprism]"}, "lowest_mixture_of_other_formulas": [{"formula": "CoB", "space_group": "Pnma", "share_of_atoms": 0.429, "formation_energy_eV_per_atom": -0.287, "structure_is_from": "the Materials Project"}, {"formula": "Co", "share_of_atoms": 0.429}, {"formula": "CoAl", "space_group": "Pm-3m", "share_of_atoms": 0.143, "formation_energy_eV_per_atom": -0.537, "structure_is_from": "the Materials Project"}], "energy_above_that_mixture_meV_per_atom": 65}, "structure": {"cell": {"a": 10.345}, "sites": [["Co", "32f", 0.3818, 0.3818, 0.3818], ["Co", "48h", 0, 0.1681, 0.1681], ["Al", "8c", 0.25, 0.25, 0.25], ["B", "24e", 0.2803, 0, 0]], "relaxed_in": "r²SCAN", "before_relaxation": {"source": "a calculated one from the Alexandria database", "space_group": "Fm-3m", "cell": {"a": 10.405}, "sites": [["Co", "32f", 0.3822, 0.3822, 0.3822], ["Co", "48h", 0, 0.1677, 0.1677], ["Al", "8c", 0.25, 0.25, 0.25], ["B", "24e", 0.2774, 0, 0]]}}, "notes_on_the_results": {"notes": ["The formation energy is relative to ferromagnetic fcc Co (lower in r²SCAN than its usual form), fcc Al and α-rhombohedral B."]}, "run_times": {"relaxation_and_ground_state": ["The learned potential PET-OMat, first guess at the structure, which DFT may not use (28 atoms): 10 s on 4 vCPUs (Intel Xeon).", "r²SCAN single point, 7 runs: from 27 s (28 atoms, 6×6×6 k-mesh, light settings) to 2.1 min (56 atoms, 108 k-points, spin-polarised, light settings) on 4 vCPUs, summing to 7.5 min.", "r²SCAN single point (56 atoms, 108 k-points, spin-polarised, light settings): 28 s on 16 vCPUs (AMD EPYC).", "r²SCAN relaxation (28 atoms, 5×5×5 k-mesh, spin-polarised, 8 steps): 56 s on 4 vCPUs (AMD EPYC 9R14).", "r²SCAN relaxation (56 atoms, 72 k-points, spin-polarised, 6 steps): 76 s on 16 vCPUs (AMD EPYC).", "r²SCAN relaxation (28 atoms, 5×5×5 k-mesh, spin-polarised, 7 steps): 10 s on one H100 GPU.", "r²SCAN single point, with its SCF unconverged, 3 runs (28 atoms, 6×6×6 k-mesh, spin-polarised, light settings): 6.4 to 35 min each on 4 vCPUs, summing to 54 min.", "r²SCAN single point, 3 runs (28 atoms, 6×6×6 k-mesh, spin-polarised, light settings): 2.7 to 4.6 min each on 16 vCPUs, summing to 12 min.", "r²SCAN single point (28 atoms, 6×6×6 k-mesh, spin-polarised, light settings): 7.9 min on 32 vCPUs (AMD EPYC).", "r²SCAN single point (28 atoms, 6×6×6 k-mesh, spin-polarised, light settings): 5.2 min on one H100 GPU.", "r²SCAN single point with band energies (28 atoms, 7×7×7 k-mesh, bands at 47 k-points, spin-polarised): 1.8 min on 4 vCPUs (Intel Xeon 6975P-C).", "Together these used 12 vCPU-hours and 5.4 min of an H100."]}}